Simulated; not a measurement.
{"formula": "U2CoC2H", "space_group": "Immm", "property": "Bader charges", "method": {"name": "r²SCAN, with Bader's analysis of the density", "program": "our DFT code", "known_error": "In our tests on over 100 crystals, our DFT code's and VASP's mean charges of an element differed by 0.01 e in the median, and by about 0.3 e at most, in perchlorates, where our DFT code's match a calculation with all the electrons."}, "notes": ["A Bader charge is not an oxidation state: in a salt it's usually smaller, and in an alloy it also counts how the atoms share the space.", "Our own script averages the atoms' charges, and gives any maximum of the density on a bond between two like atoms of a non-metal or metalloid to those atoms.", "Electrons between the atoms, as in an electride, count as an atom's unless the density has a maximum there.", "The values leave out spin–orbit coupling.", "The remaining notes are on the crystal's structure and ground state.", "A partly filled 5f shell has several states in r²SCAN, and a calculation can end in one that is up to 0.1 eV per atom above the lowest, with another gap and another ranking of the magnetic orders. In our tests, r²SCAN's volumes for metals with moments on uranium ran from 4% too small to 7% too large.", "DFT can miss strong correlation in the 5f bands of uranium, so the real states at the Fermi level may be quite different.", "r²SCAN can give a metal moments that are too large, or that the real one lacks, and can choose the wrong order."], "caution": "The crystal's structure or ground state is in some doubt; see the notes after the results.", "structure": {"cell": {"a": 3.517, "b": 3.587, "c": 11.907}, "sites": [["U", "4i", 0, 0, 0.3562], ["Co", "2a", 0, 0, 0], ["C", "4i", 0, 0, 0.1649], ["H", "2d", 0.5, 0, 0.5]], "relaxed_in": "r²SCAN", "starting_structure": "a calculated one, made by putting other elements into a structure from the Materials Project or the Crystallography Open Database and relaxing it with the learned potential PET-OMat"}, "values": {"mean_charges_e": {"U": 1.81, "Co": 0.07, "C": -1.62, "H": -0.44}, "mean_basin_volumes_Å3": {"U": 17.5, "Co": 12.3, "C": 11.8, "H": 4.3}}, "ground_state": {"method": "r²SCAN", "program": "our DFT code", "energy_above_hull_meV_per_atom": 0, "magnetic_order": "ferrimagnetic"}, "notes_on_the_results": {"notes": ["The remaining notes are on the crystal's structure and ground state.", "The ground state's moments on uranium are the spins alone, without the orbital moments that spin–orbit coupling brings. The real moments on uranium, and their order, may be quite different, and in many such metals they vanish.", "Spin–orbit coupling takes the ground state's density of states at the Fermi level from 0.79 to 0.97 per eV per atom. So large a change may come from a sharp peak, and is then unreliable."]}, "run_times": {"this_property": ["Our DFT code, r²SCAN single point with Bader charges (6 atoms, 1,176 k-points, spin-polarised): 2.4 min on 4 vCPUs (Intel Xeon)."]}}